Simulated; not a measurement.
{"formula": "Cs2ZnGe3Te8", "space_group": "P2_12_12_1", "property": "relaxed structure and ground state", "method": {"name": "r²SCAN0", "program": "dft", "in_general": "The crystal is relaxed with density functional theory in a plane-wave PAW code, using r²SCAN0, a hybrid of r²SCAN with a quarter of exact exchange, with spin. DFT starts from a learned potential's guess (PET-MAD or PET-OMat) where that lies near the starting structure, and from the starting structure too where the guess goes far. A few collinear magnetic orders are tried wherever a moment survives, and the relaxation keeps the starting symmetry unless such an order lowers it. All this is at 0 K, for perfectly ordered crystals, without zero-point energy, spin–orbit coupling, a Hubbard U or long-range dispersion forces. Here r²SCAN relaxes each crystal first and searches its magnetic orders. r²SCAN0 then relaxes it again on a coarser k-mesh, and its energy is corrected to the usual mesh by the change that r²SCAN shows between the two. In HSE06, where we tested it, that leaves an error of about 2 meV per atom in an insulator, and up to 20 in a metal. Where both functionals give a crystal no moments and a gap of over 0.15 eV, and r²SCAN shows that the coarser mesh displaces its structure, that is corrected in the same way.", "caveats": ["Here k is in the reciprocal axes of the conventional cell. r²SCAN0 is meant for wide gaps. In our tests, those that it put under 5 eV were 0.8 eV too wide on average.", "Spin–orbit coupling, which is left out, may narrow this gap. In our tests on 257 tellurides, pooled over methods from PBE and r²SCAN to hybrids and G₀W₀, it took 0.2 eV off the gap in the median, and up to 0.6."]}, "values": {"volume_Å3_per_atom": 38.25, "density_g_per_cm3": 4.87, "formation_energy_eV_per_atom": -0.563, "band_gap_eV": 2.14, "least_direct_gap_eV": 2.14, "magnetic_order": "none"}, "structure": {"cell": {"a": 8.228, "b": 13.747, "c": 18.941}, "sites": [["Cs", "4a", 0.2472, 0.119, 0.448], ["Cs", "4a", 0.2491, 0.8064, 0.351], ["Zn", "4a", 0.0126, 0.0005, 0.1535], ["Ge", "4a", 0.0073, 0.5154, 0.8469], ["Ge", "4a", 0.2353, 0.5598, 0.5187], ["Ge", "4a", 0.2383, 0.5568, 0.1774], ["Te", "4a", 0.0039, 0.8962, 0.5453], ["Te", "4a", 0.0061, 0.8955, 0.7605], ["Te", "4a", 0.0182, 0.1181, 0.2653], ["Te", "4a", 0.0246, 0.1154, 0.04], ["Te", "4a", 0.2384, 0.3754, 0.549], ["Te", "4a", 0.2386, 0.3788, 0.3434], ["Te", "4a", 0.2412, 0.1263, 0.6533], ["Te", "4a", 0.2415, 0.3723, 0.1468]], "relaxed_in": "r²SCAN0", "starting_structure": "a measured one from the Crystallography Open Database", "before_relaxation": {"space_group": "P2_12_12_1", "cell": {"a": 8.134, "b": 13.114, "c": 18.826}, "sites": [["Cs", "4a", 0.2474, 0.1158, 0.4498], ["Cs", "4a", 0.2467, 0.8198, 0.3487], ["Zn", "4a", 0.0118, 0.0002, 0.1543], ["Ge", "4a", 0.004, 0.5141, 0.847], ["Ge", "4a", 0.2366, 0.57, 0.517], ["Ge", "4a", 0.2428, 0.5558, 0.1761], ["Te", "4a", 0.0087, 0.8841, 0.5472], ["Te", "4a", 0.0134, 0.8905, 0.7621], ["Te", "4a", 0.0201, 0.1203, 0.268], ["Te", "4a", 0.0296, 0.1245, 0.0426], ["Te", "4a", 0.2394, 0.3754, 0.5457], ["Te", "4a", 0.2402, 0.3736, 0.3427], ["Te", "4a", 0.2434, 0.1342, 0.6518], ["Te", "4a", 0.2457, 0.3614, 0.1473]]}}, "measured": ["Measured at an unlisted temperature: a = 8.134 Å, b = 13.114 Å and c = 18.826 Å (Morris et al., Chemistry of Materials, 2013; COD 4001808). The relaxed volume is 6.7% larger. In the measured cell, the relaxed fractional coordinates put every atom within 0.19 Å of its measured place. One Cs atom's nearest Cs in the measured crystal lies at 4.32 Å, and in the relaxed one those two lie 4.67 Å apart. Either the calculation or the measurement may be at fault, since published coordinates are often much less sure than the cell."], "notes_on_the_results": {"notes": ["Relaxed Cs₂ZnGe₃Te₈: space group P2_12_12_1, 56 atoms in the primitive cell, 38.25 Å³ per atom, 4.87 g/cm³", "Neighbours: Cs1 has 9 Te at 3.89 to 4.19 Å. Cs2 has 9 Te at 3.86 to 4.37 Å [2 more Te at 4.88 to 4.96 Å]. Zn has 4 Te (2 at 2.66 and 2 at 2.67 Å) [ZnTe₄ tetrahedron, angles 100 to 115°]. Ge1, Ge2 and Ge3 have 4 Te at 2.52 to 2.62 Å [GeTe₄ tetrahedron, angles 98 to 116°]. Te1 and Te5 have 2 Ge at 2.59 to 2.62 Å (82 to 101° apart) and 3 Cs at 4.00 to 4.37 Å. Te2 and Te8 have 2 Ge at 2.58 to 2.62 Å (82 to 99° apart) and 2 Cs at 4.08 to 4.29 Å. Te3 and Te7 have 1 Ge at 2.52 to 2.55 Å, 1 Zn at 2.66 to 2.67 Å (Ge–Te–Zn 97 to 103°) and 2 Cs at 3.86 to 4.05 Å. Te4 has 1 Ge at 2.53 Å, 1 Zn at 2.67 Å (Ge–Te–Zn 98°) and 3 Cs (1 at 4.03, 1 at 4.12 and 1 at 4.18 Å). Te6 has 1 Ge at 2.55 Å, 1 Zn at 2.66 Å (Ge–Te–Zn 106°) and 1 Cs at 4.09 Å. The shortest Ge–Ge distance is 3.41 Å and Zn–Ge 3.89 Å.", "Formation energy: −0.563 eV per atom, from bcc Cs (space group Im-3m), hcp Zn (space group P6_3/mmc), Ge (space group Fd-3m) and trigonal Te (space group P3_121).", "Magnetism: no moments.", "r²SCAN had relaxed the crystal to 38.28 Å³ per atom.", "Band gap (r²SCAN0): 2.14 eV, direct, at a point near k = (0, 0.17, 0). Spin–orbit coupling, which is left out, may narrow this gap. In our tests on 257 tellurides, pooled over methods from PBE and r²SCAN to hybrids and G₀W₀, it took 0.2 eV off the gap in the median, and up to 0.6. On this structure r²SCAN's gap is 0.88 eV, and direct. Here k is in the reciprocal axes of the conventional cell. r²SCAN0 is meant for wide gaps. In our tests, those that it put under 5 eV were 0.8 eV too wide on average."]}, "run_times": {"this_calculation": ["The learned potential PET-MAD, first guess at the structure, which DFT may not use (56 atoms): 23 s on 4 vCPUs (AMD EPYC).", "r²SCAN single point, 4 runs (56 atoms): from 74 s (32 k-points) to 2.1 min (6 k-points, spin-polarised) on 16 vCPUs, summing to 7.3 min.", "r²SCAN single point, 2 runs (56 atoms, 2 k-points): 26 to 30 s each on 4 vCPUs (AMD EPYC).", "r²SCAN relaxation, 4 runs (56 atoms): from 30 s (2 k-points, 9 steps) to 8.7 min (12 k-points, 10 steps) on 16 vCPUs, summing to 17 min.", "r²SCAN0 relaxation (56 atoms, 2 k-points, 9 steps): 3.0 min on 32 vCPUs (AMD EPYC).", "r²SCAN0 single point, 2 runs (56 atoms, 2 k-points): 51 to 71 s each on 32 vCPUs (AMD EPYC).", "r²SCAN single point with band energies, 2 runs (56 atoms, 12 k-points): 76 s (bands at 4 k-points) and 4.2 min (bands at 39 k-points) on 16 vCPUs (Intel Xeon).", "r²SCAN0 single point with band energies (56 atoms, 2 k-points, bands at 1 k-point): 2.0 min on 32 vCPUs (AMD EPYC).", "Together these used 12 vCPU-hours."]}}